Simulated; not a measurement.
{"formula": "Ba3MnO5", "space_group": "I4/mcm", "property": "lattice thermal conductivity", "of": {"temperature_K": 300}, "method": {"name": "harmonic phonons by finite displacements in r²SCAN+U", "program": "Our DFT code for the forces and phonopy 4.13 for the interpolation, with our own scripts for the force constants and sums", "known_error": "In our tests of r²SCAN, 11 of 136 crystals with a measured structure had an imaginary mode, and in 7 crystals whose lowest mode was at 20i to 73i cm⁻¹, VASP's lay within 9 cm⁻¹ of it."}, "notes": ["Wavevectors q are in the reciprocal axes of the conventional cell.", "The remaining notes are on the crystal's structure and ground state.", "In our tests on oxides, the gap in r²SCAN with a U missed measured ones by 0.5 eV on average, and was about as often too wide as too narrow.", "r²SCAN+U can choose the wrong magnetic order, or give one to a crystal that really has none."], "caution": "Some of these results are doubtful; see the notes after them.", "values": {"conductivity_W_per_m_K": null}, "structure": {"cell": {"a": 7.225, "c": 11.944}, "sites": [["Ba", "4a", 0, 0, 0.25], ["Ba", "8h", 0.1776, 0.6776, 0], ["Mn", "4b", 0, 0.5, 0.25], ["O", "4c", 0, 0, 0], ["O", "16l", 0.1305, 0.6305, 0.3481]], "relaxed_in": "r²SCAN+U (U = 1.7 eV on Mn)", "starting_structure": "a calculated one from the Materials Project"}, "ground_state": {"method": "r²SCAN+U", "program": "our DFT code", "energy_above_hull_meV_per_atom": 52, "magnetic_order": "antiferromagnetic"}, "notes_on_the_results": {"notes": ["No conductivity was calculated, since the Boltzmann equation needs every phonon to be real.", "There are imaginary modes at 4 of the 4 wavevectors that were calculated. The lowest calculated mode is 104i cm⁻¹ at the zone-boundary point q = (0, 0, 1). It has 80% of its kinetic energy on O and 20% on Ba. O moves furthest. So the crystal would distort at 0 K, unless zero-point motion prevents it. Heat can make such a structure stable, which harmonic phonons can't show."]}, "run_times": {"this_property": ["Our DFT code, r²SCAN+U single point (18 atoms, 128 k-points, spin-polarised): 1.7 min on 4 vCPUs (Intel Xeon).", "Our DFT code, r²SCAN+U single point, 41 runs (spin-polarised): from 24 s (18 atoms, 128 k-points) to 4.8 min (36 atoms, 64 k-points) on 16 vCPUs, summing to 99 min.", "Our DFT code, PBEsol+U single point, 5 runs (18 atoms, spin-polarised): from 10 s (32 k-points) to 28 s (128 k-points) on 4 vCPUs, summing to 75 s.", "Our DFT code, PBEsol+U search for the lowest filling of the orbitals, 2 runs (18 atoms, 2×2×2 k-mesh, spin-polarised, light settings): 4 to 11 s each on 4 vCPUs.", "Our DFT code, PBEsol+U relaxation (18 atoms, 32 k-points, spin-polarised, 6 steps): 33 s on 4 vCPUs (Intel Xeon 6975P-C).", "Our DFT code, PBEsol+U single point with band energies, 5 runs (18 atoms, 128 k-points, spin-polarised): from 22 s (bands at 9 k-points) to 41 s (bands at 10 k-points) on 4 vCPUs, summing to 2.8 min.", "Our DFT code, PBEsol+U DFPT permittivity and Born charges with their ground state (18 atoms, 75 k-points, further k-points of its own for the field's response, spin-polarised): 70 s on 4 vCPUs (AMD EPYC 9R45).", "phonopy, phonon spectrum and thermal properties from given force constants (18 atoms): 4 s on 4 vCPUs (AMD EPYC).", "phonopy, phonon density of states from given force constants (18 atoms): 3 s on 4 vCPUs (AMD EPYC).", "Together these used 27 vCPU-hours."]}}